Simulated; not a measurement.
{"formula": "Sr2Cu2CoO2Se2", "space_group": "I4/mmm", "property": "quasiparticle band gap", "method": {"name": "G₀W₀ from r²SCAN, without phonons or spin–orbit coupling", "program": "VASP 6.6.1", "known_error": "In our tests on 16 magnetic insulators of 3d metals, G₀W₀ from r²SCAN missed the measured gap, mostly an optical one, by 0.35 eV on average and by 1.1 at worst, and was usually too narrow."}, "notes": ["VASP gives the quasiparticle levels, in the ground state's magnetic order, and our own scripts extrapolate them in k-points and basis and interpolate them between k-points.", "The remaining notes are on the crystal's structure and ground state.", "r²SCAN can choose the wrong magnetic order, or give one to a crystal that really has none."], "caution": "The crystal's structure or ground state is in some doubt; see the notes after the results.", "structure": {"cell": {"a": 4.031, "c": 18.382}, "sites": [["Sr", "4e", 0, 0, 0.4119], ["Cu", "4d", 0, 0.5, 0.25], ["Co", "2a", 0, 0, 0], ["O", "4c", 0, 0.5, 0], ["Se", "4e", 0, 0, 0.1689]], "relaxed_in": "r²SCAN", "starting_structure": "a measured one from the Crystallography Open Database"}, "values": {"band_gap_eV": null, "numerical_error_eV": 0.82}, "ground_state": {"method": "r²SCAN", "program": "our DFT code", "energy_above_hull_meV_per_atom": 36, "band_gap_eV": 1.29, "magnetic_order": "antiferromagnetic"}, "notes_on_the_results": {"notes": ["The gap is roughly 0.9 eV, but its numerical error is too large for it to be given as a value.", "By their charge within the atoms' spheres, the states at the top are 55% Co d and 10% Cu d, and those at the bottom 73% Co d. In these runs r²SCAN's own gap is 1.29 eV, and these two states lie 1.49 eV apart in it. The electrons' permittivity ε∞, in the RPA on r²SCAN's orbitals, is 6.8 on the finest mesh, and 7.5 on the one before. The quasiparticles' weights Z are 0.67 at the top and 0.64 at the bottom.", "Convergence: meshes of 4, 8 and 15 k-points, with the screening and the empty bands cut off at 100 eV, put the two edge states 1.77 eV apart. Extrapolating the mesh changes that by −0.53 eV, and extrapolating the basis by −0.30 eV. These steps are numerical, and only their sum is G₀W₀'s gap. The basis's effect was found by G₀W₀ from r²SCAN+U on a coarse mesh, in the chemical cell with parallel spins, with cutoffs of up to 370 eV, and carried to these states by a fit on their orbitals. The gap's numerical error is about ±0.82 eV, mostly from the k-mesh.", "The remaining notes are on the crystal's structure and ground state.", "Without a U, the gap in r²SCAN of a compound with moments on an open d shell can be several times too narrow."]}, "run_times": {"this_property": ["Our DFT code, r²SCAN single point with band energies (18 atoms, 128 k-points, bands at 3 k-points, spin-polarised): 58 s on 16 vCPUs (AMD EPYC)."]}}